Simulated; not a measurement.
{"formula": "CsYCdTe3", "space_group": "Cmcm", "property": "lattice thermal conductivity", "of": {"temperature_K": 600}, "method": {"name": "the phonons' Boltzmann equation with three-phonon, four-phonon and isotope scattering, and wave-like tunnelling between branches, on forces from r²SCAN+rVV10", "program": "The DFT code, phono3py 4.13 and FourPhonon 1.3, with our own scripts for the force constants", "known_error": "In our tests near 300 K, some in PBEsol, crystals that were too anharmonic for this method or had imaginary modes came out at 0.3 to 4 times the measured value."}, "notes": ["The crystal is taken as perfectly ordered, and any mixing of its elements on one kind of site, as in a solid solution, would usually lower the conductivity, and greatly if their masses differ widely.", "An element's sites are numbered in the order in which the structure lists them.", "Wavevectors q are in the reciprocal axes of the conventional cell. After ≡ comes the shortest equivalent one.", "The values leave out spin–orbit coupling.", "The remaining notes are on the crystal's structure and ground state.", "The gap in r²SCAN+rVV10 is typically 20 to 30% too narrow, by our tests.", "With spin–orbit coupling a gap in r²SCAN+rVV10 is usually too narrow, so it needn't be nearer the real one than the gap without."], "caution": "Some of these results are doubtful; see the notes after them.", "values": {"conductivity_W_per_m_K": null}, "structure": {"cell": {"a": 4.499, "b": 16.714, "c": 11.791}, "sites": [["Cs", "4c", 0, 0.2514, 0.25], ["Y", "4a", 0, 0, 0], ["Cd", "4c", 0, 0.5411, 0.25], ["Te", "4c", 0, 0.9358, 0.25], ["Te", "8f", 0, 0.3751, 0.5455]], "relaxed_in": "r²SCAN+rVV10", "starting_structure": "a calculated one, made by putting other elements into a structure from the Materials Project or the Crystallography Open Database and relaxing it with the learned potential PET-OMat"}, "ground_state": {"method": "r²SCAN+rVV10", "program": "dft", "energy_above_hull_meV_per_atom": 0, "magnetic_order": "none"}, "notes_on_the_results": {"notes": ["The conductivity isn't settled, since in displacements as large as thermal motion's at 600 K the cubic forces are 31.2% of the harmonic ones, and we trust force constants of the lattice at rest only up to 30%. Its phonons' widths are on average 5.2% of their frequencies. The fitted force constants give no imaginary phonon.", "The solution itself came to 0.56 W/(m K), as a mean over directions. That and the figures below may be far off, and count as no values. In our tests, crystals that were too anharmonic mostly came out at 0.4 to 0.9 times their measured conductivities, but CuI at 4 times. The force constants were fitted to the forces in 118 randomly displaced supercells, with Born charges found by perturbation theory with r²SCAN.", "By direction, the solution came to 0.79 W/(m K) along a, 0.28 along b and 0.62 along c.", "The heat capacity is 1.12 MJ/(m³ K). In displacements as large as classical thermal motion's, the cubic forces are 31% of the harmonic ones. The strongest bonds set that figure, which says little of a loosely held atom. Over all the modes, most of which carry little heat, the phonons' widths are on average 5.2% of their frequencies. Four-phonon collisions make 21% of the scattering of those that carry the heat.", "Half of the heat is carried by phonons below 31 cm⁻¹, and nine tenths below 103, in a spectrum that reaches 188. Half is carried by free paths of over 6.1 nm, in modes that hold 2.5% of the heat capacity. Half is carried by phonons that are faster than 1.3 km/s, and half by those that live longer than 4.9 ps. These medians follow whichever modes still carry the heat, so more scattering can raise them. Those figures are of the mean over directions. In the worst one, half of the heat is carried by modes that hold 0.72% of the heat capacity, and the carriers' velocities have a median component that way of 0.75 km/s, and their lifetimes a median of 6.2 ps. In the best, those are 1.4%, 1.2 km/s and 5.1 ps.", "By frequency, in steps of 20 cm⁻¹ from zero, the shares of the heat are 28, 36, 15, 9, 3, 1, 2 and 5%, with 2% above 160. By branch, counted from the lowest at each wavevector, the first 6 carry 16, 18, 22, 6, 6 and 2%, and the other 30 together 30%.", "These are the 8 modes with the largest shares of the heat on this mesh of 750 wavevectors, each with its number of equivalent wavevectors, its frequency, speed and lifetime, and their joint share: branch 3 at q = (1/15, 0, 0), ×2, 15 cm⁻¹, 3.0 km/s, 52 ps, 4.7%; branch 3 at q = (1/15, 1/5, 1/5), ×8, 24 cm⁻¹, 2.6 km/s, 7.2 ps, 1.6%; branch 2 at q = (1/15, 0, 1/5), ×4, 15 cm⁻¹, 1.9 km/s, 24 ps, 1.5%; branch 3 at q = (1/15, 0, 1/5), ×4, 23 cm⁻¹, 2.7 km/s, 10 ps, 1.4%; branch 3 at q = (1/15, 1/5, 0), ×4, 18 cm⁻¹, 2.8 km/s, 11 ps, 1.4%; branch 2 at q = (1/15, 1/5, 1/5), ×8, 16 cm⁻¹, 1.8 km/s, 13 ps, 1.4%; branch 3 at q = (0, 1/5, 0), ×2, 9 cm⁻¹, 2.2 km/s, 37 ps, 1.4%; branch 2 at q = (0, 0, 1/5), ×2, 10 cm⁻¹, 1.8 km/s, 34 ps, 1.3%. The modes nearest Γ also stand for the longer waves that the mesh misses, so their shares, and those of the lowest frequencies, depend on the mesh. The four-phonon rates are sampled at random, so the lifetime and share of a mode that is scattered mostly that way can be far off.", "It would be 25% higher without four-phonon scattering, the same with one isotope of each element, and 1% lower by relaxation times, which treat every collision as resisting the flow. Tunnelling between modes gives 19% of it, or 0.11 W/(m K), which is left out of the shares of the heat above. Our own correction for the longest sound waves, which phono3py's mesh samples poorly, gives 8% of the conductivity. In grains of 100 nm, whose walls scatter every phonon, it is 0.50 W/(m K), or 89% as much. That includes 0.11 W/(m K) of tunnelling, which was calculated again with the walls' scattering added to the modes' widths. Of the heat in those grains, tunnelling aside, half is carried below 35 cm⁻¹ and nine tenths below 110, and the lowest three branches carry 50%. With tunnelling, the conductivity within such a grain is 0.68 W/(m K) along a, 0.26 along b and 0.57 along c. Tunnelling isn't calculated again for the mean values without four-phonon scattering and with one isotope of each element, but is held at 0.11 W/(m K).", "By the fitted force constants, the lowest optical mode at Γ is 32 cm⁻¹, with 49% of its kinetic energy on Te (36% on Te2 and 13% on Te1), 31% on Cs and 18% on Y; and the lowest mode of the waves that double the cell, at the zone-boundary point q = (1, 0, 0) ≡ (0, 1, 0), is 18 cm⁻¹, moving the atoms mostly along c, with 61% of its kinetic energy on Te (34% on Te2 and 27% on Te1), 18% on Y and 18% on Cd. Under 40 cm⁻¹ the fit can be off by tens of cm⁻¹, and can hide a weak instability. A mode can be low because its atoms are heavy, so these shares needn't show which atom is held most loosely.", "At 600 K its phonons are strongly damped. Heat then also shifts their frequencies, which is left out, and can change the value by a third or more.", "A separate calculation of its harmonic spectrum, by frozen waves, found no imaginary mode at its own wavevectors."]}, "run_times": {"this_property": ["Drawing of randomly displaced supercells: 1 s on 4 vCPUs (Intel Xeon).", "r²SCAN+rVV10 single point, 122 runs: from 13 s (36 atoms, 2×2×2 k-mesh) to 63 s (60 atoms, 2×2×2 k-mesh) on 16 vCPUs (Intel Xeon), summing to 56 min.", "r²SCAN DFPT permittivity and Born charges with their ground state (12 atoms, 48 k-points, 216-point k-mesh for the density and further k-points of its own for the field's response): 2.4 min on 16 vCPUs (Intel Xeon).", "phono3py and FourPhonon, phonon Boltzmann transport with three-phonon scattering and randomly sampled four-phonon processes, after a fit of force constants to given forces (12 atoms, 750 three-phonon q-points): 4.1 min on 16 vCPUs (Intel Xeon).", "Together these used 17 vCPU-hours."]}}